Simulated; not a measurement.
{"formula": "Ti4CrGe3", "space_group": "I4/mcm", "property": "altermagnetism and spin splitting", "method": {"name": "r²SCAN", "program": "dft", "known_error": "Its classing of a given order agreed with a second analysis for all 137 antiferromagnets in our tests, so it is as sure as the calculated order and structure."}, "notes": ["The remaining notes are on the crystal's structure and ground state.", "r²SCAN puts the magnetic metals Cr, Fe and Co too low in energy beside many of their compounds, so one that has been made can seem unstable, most of all where that element is among its competing phases.", "r²SCAN can give a metal moments that are too large, or that the real one lacks, and can choose the wrong order."], "values": {"is_altermagnet": false, "largest_spin_moment_within_a_sphere_μB": 2.55}, "structure": {"cell": {"a": 9.926, "c": 4.995}, "sites": [["Ti", "16k", 0.0803, 0.2208, 0], ["Cr", "4b", 0, 0.5, 0.25], ["Ge", "4a", 0, 0, 0.25], ["Ge", "8h", 0.1582, 0.6582, 0]], "relaxed_in": "r²SCAN", "starting_structure": "a calculated one from the Alexandria database"}, "ground_state": {"method": "r²SCAN", "program": "dft", "energy_above_hull_meV_per_atom": 21, "magnetic_order": "antiferromagnetic"}, "notes_on_the_results": {"notes": ["In the calculated order, spins are opposed in all of the Cr–Cr pairs at 2.50 Å. The real crystal's pattern can be another.", "It isn't an altermagnet, since a translation takes one spin's atoms to the other's, which makes the two spins' bands the same at every k-point. None of the orders that were searched is one."]}}